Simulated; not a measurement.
{"formula": "Pa2MgIr2", "space_group": "P4/mbm", "property": "Mössbauer parameters", "of": {"nucleus": "193Ir"}, "method": {"name": "r²SCAN", "program": "dft", "known_error": "These runs use's own PAW data, which differ from the ground state's."}, "notes": ["Spin–orbit coupling is left out, which can move the gradients at and beside Pa and Ir. In our tests it moved some heavy elements' by next to nothing, and Bi's in Bi₂Se₃ by over half.", "The remaining notes are on the crystal's structure and ground state.", "Few compounds of Pa have been made, so a missing competing phase is likelier than usual.", "DFT can miss strong correlation in the 5f bands of protactinium, so the real states at the Fermi level may be quite different."], "values": {"sites": {"Ir": {"isomer_shift_mm_per_s": 3.0, "quadrupole_splitting_mm_per_s": 4.59, "Vzz_1e21_V_per_m2": 27.5, "asymmetry": 0.72, "Vzz_axis": "along c"}}}, "structure": {"cell": {"a": 7.63, "c": 3.62}, "sites": [["Pa", "4g", 0.1684, 0.6684, 0], ["Mg", "2b", 0, 0, 0.5], ["Ir", "4h", 0.362, 0.862, 0.5]], "relaxed_in": "r²SCAN", "starting_structure": "a calculated one from the Open Quantum Materials Database"}, "ground_state": {"method": "r²SCAN", "program": "dft", "energy_above_hull_meV_per_atom": 3, "magnetic_order": "none"}, "notes_on_the_results": {"notes": ["The parameters are for atoms at rest. Velocities are for the γ ray of 73 keV. The splitting has the sign of eQVzz, for the ground level's tabulated quadrupole moment Q of +751 mb (Stone, IAEA, INDC(NDS)-0833, 2021).", "By Löwdin's projections in the DFT code, Ir's d orbitals hold 7.88 electrons, and dxy + dx²−y² − (dxz + dyz)/2 − dz² is −0.02, with z along the axis of Vzz. These counts move charge from anions to cations, so they compare only between sites with like neighbours, and to about 0.03 electron. A positive imbalance makes Vzz more positive, but uneven p orbitals, which aren't counted, often outweigh it.", "The isomer shift is against Ir metal, from the density at the nucleus by a straight line that is fitted to the measured shifts of 7 sites. So few sites make the known error itself unsure, and five of them are complex ions, which we calculated in salts of our own choice."]}, "run_times": {"this_property": ["r²SCAN single point with electric field gradients (10 atoms, 1,944 k-points): 86 s on 4 vCPUs (Intel Xeon).", "r²SCAN single point with electric field gradients on a coarser k-mesh as a check (10 atoms, 882 k-points): 74 s on 4 vCPUs (Intel Xeon).", "r²SCAN single point (10 atoms, 448 k-points): 85 s on 4 vCPUs (Intel Xeon).", "Together these used 16 vCPU-minutes."]}}